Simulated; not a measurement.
{"film": "amorphous InGaZnO₄ of low density (5.24 g/cm³)", "defect": "one H in an oxygen vacancy", "method": "Plane-wave PAW DFT in VASP 6.6.1, with the potentials In_d, Ga_d_GW, Zn, O and H, at 450 eV, in a periodic amorphous cell of about 72 metal atoms, made self-consistent at the one k-point (¼, ¼, ¼). Each run begins with a rough one in PBEsol, which in a charged cell gives a BRMIX warning, as it starts from neutral atoms. Every run is a single point at a structure that r²SCAN relaxed in our DFT code, in a cell that a learned potential had quenched. A defect's structure is a minimum from a search about one site. It needn't be the lowest there, nor its charge the stable one. The cell has one defect for about 100 O, and a uniform background cancels any charge. Its O are matched to the perfect film's by the least movement, which also names any vacant site, and a distance from the defect is from the nearest of that site and its H. r²SCAN and LAK are meta-GGAs, and HSE06 is a screened hybrid. A hyperfine coupling, as ESR or ENDOR sees it, is between the cell's one unpaired electron and a nucleus, with the atoms at rest, scalar relativity and no spin–orbit coupling. It has an isotropic (Fermi contact) part and a dipolar one, and its principal values include both. The core's polarisation is included for O, and left out for the metals. The nuclear g-factors are 5.586 for ¹H, −0.758 for ¹⁷O, 1.231 for ¹¹⁵In, 1.344 for ⁶⁹Ga and 0.350 for ⁶⁷Zn, from PySCF's table. An atom's spin is that within its own sphere, so the atoms' spins add up to less than one, and H's small sphere holds only about 37% of a neutral H atom's. The spread is the share of the atoms over which the spin lies, by the participation ratio of their spins' sizes. The pattern's standard deviation is that in field of all the ESR lines together, resolved splittings included, from the couplings of all the cell's In, Ga and H, taken as those isotopes, over all directions, at a g of 2 and in a much greater field. It isn't one line's width, and where one nucleus gives most of it, ESR may see separate lines. In, Ga and Zn count as bonded to O within 2.65, 2.35 and 2.5 Å, and to H within 2.45, 2.2 and 2.25, and H to O within 1.3.", "film's_making": "The film is modelled by 8 cubic, periodic and stoichiometric cells of 168 atoms, with no surface and no hydrogen of their own. A learned potential cooled each from a melt, at 10 K/ps from 1,900 to 700 K, in a swollen box that it then released, which left it less dense, with wider voids. r²SCAN relaxed the cells to zero pressure, though a cube keeps a shear stress of about 1 GPa, and aged them: it put a vacancy (neutral, and +2) or a proton at each O, or a hydride beside each metal atom, relaxed, undid that and relaxed again, and kept any form that was over 0.04 eV lower with no O–O or metal–metal bond. A wider search can still find lower ones. A sputtered or ALD film isn't made so, and its structure may differ.", "known_errors": "Such a form is almost never the stable one, and many sites have none. Of about 2,100, 99% lay over the mean of the two neighbouring charges in HSE06, and a neutral H atom by 1.7 to 3.2 eV. In eight small radicals in r²SCAN, each element's largest principal values were on average within 3% of those of PySCF with all electrons. In another, whose spin lies in a p orbital of O, r²SCAN's isotropic part there was 50% too large, and HSE06's 4%. At a Zn with spin in its d shell, the core's term that is left out can exceed the isotropic coupling. In six defects' cells in r²SCAN, four k-points moved the largest isotropic coupling by at most 3%, though in three the gap closed, so a larger cell, which wasn't tried, might not hold the electron so. LAK's and HSE06's values are at r²SCAN's structure, and would differ at their own. No second code has repeated a film.", "lab_check": "Against the largest principal values at ten nuclei, of interstitial Zn in ZnSe, H in CaF₂, muonium in MgO and the radicals ZnH, GaO and InO, HSE06's median miss was 5%, with eight within 30%, which passes our bars of 15% and three quarters. r²SCAN's was 5%, and LAK's 6%. But the only Ga and In among them, in GaO and InO, were 46 and 68% too small in HSE06, 30 and 44% in r²SCAN, and 10 and 12% in LAK. We found no measured coupling of a vacancy, or in a film.", "series": "Hyperfine couplings: single H atoms in oxygen vacancies in amorphous InGaZnO₄ of low density (5.24 g/cm³)", "cell": {"name": "cell 1, site 128", "atoms_with_no_defect": "In24 Ga24 Zn24 O96", "side_Å": 13.43, "film's_density_g/cm³": 5.24}, "charge": "0", "hydrogen_is": "H on metal", "metals_about_the_vacant_site_in_the_perfect_film": "GaZn2", "atoms_within_4_Å_of_the_defect_or_described_below,_by_their_numbers_in_this_cell,_xyz_in_Å": "the vacant site: -0.99 -0.56 0.57; H 167: 0.00 0.00 0.00; Zn 55: -1.07 -0.32 -1.23; Ga 46: -1.43 0.86 1.49; Zn 70: -0.61 -1.90 1.69; In 15: 1.88 0.00 -0.57; O 98: 0.15 1.72 1.87; O 129: 0.90 -0.23 -2.42; O 152: -2.35 1.61 0.04; O 83: -0.90 -2.28 -1.41; O 78: 2.62 0.12 1.33; O 103: 2.11 -2.11 -1.01; Ga 27: 0.71 -2.14 -2.22; O 86: 1.28 -2.45 1.73; O 131: -1.07 -1.54 3.59; O 126: -2.56 0.97 2.92; O 92: -1.20 -3.74 1.26; O 94: 1.03 3.04 -1.06; O 138: -2.14 0.35 -2.60; Zn 50: -2.00 -3.68 -0.64; Ga 42: 1.83 1.37 2.66; Zn 64: 0.52 3.44 0.96; O 117: 3.37 1.43 -0.89; Ga 47: 2.71 -1.45 2.41; O 104: -3.82 -2.99 1.99; In 21: -3.95 2.51 3.46", "about_this_form": ["A wider search in r²SCAN has since found a lower form at this site and charge.", "In r²SCAN this form's highest filled level lies over the conduction edge or within 0.3 eV of it, so in a larger cell the band may take its electrons."], "electrons": "one more than O²⁻, OH⁻, H⁻ and H₂ need", "spin's_spread": {"r²SCAN": 0.051, "LAK": 0.052, "HSE06": 0.045}, "atom_with_the_most_spin_in_its_sphere": {"r²SCAN": "Ga 46", "LAK": "Ga 46", "HSE06": "Ga 46"}, "nuclei,_which_are_any_H_and_the_atoms_with_the_most_spin_or_contact_density": [{"nucleus": "¹H of atom 167", "neighbours_(and_how_many_O_each_metal_has)": "Zn at 1.66 Å (3 O), In at 1.97 Å (4 O); nearest O at 2.55 and 2.59 Å", "spin_in_s,_p_and_d": {"r²SCAN": "0.026 0.002 0.000", "LAK": "0.024 0.002 0.000", "HSE06": "0.023 0.002 0.000"}, "isotropic_coupling_MHz": {"r²SCAN": 105, "LAK": 95, "HSE06": 90}, "principal_values_MHz": {"r²SCAN": [98, 99, 117], "LAK": [88, 89, 108], "HSE06": [83, 83, 104]}}, {"nucleus": "⁶⁹Ga of atom 46", "neighbours": "O at 1.82, 1.84 and 1.87 Å; nearest metal Zn at 2.89 Å", "from_the_defect_Å": 1.75, "in_the_perfect_film": "O at 1.82, 1.83, 1.83 and 1.85 Å; nearest metal Zn at 3.09 Å", "moved_from_there_Å": 0.17, "spin_in_s,_p_and_d": {"r²SCAN": "0.059 0.078 0.010", "LAK": "0.059 0.078 0.010", "HSE06": "0.063 0.084 0.012"}, "isotropic_coupling_MHz": {"r²SCAN": 1128, "LAK": 1129, "HSE06": 1183}, "principal_values_MHz": {"r²SCAN": [1076, 1077, 1231], "LAK": [1073, 1073, 1240], "HSE06": [1127, 1129, 1294]}}, {"nucleus": "⁶⁷Zn of atom 70", "neighbours": "O at 1.97, 1.98 and 1.99 Å; nearest metal Ga at 2.89 Å", "from_the_defect_Å": 1.79, "in_the_perfect_film": "O at 1.88, 1.97, 1.98 and 2.02 Å; nearest metal Ga at 2.98 Å", "moved_from_there_Å": 0.19, "spin_in_s,_p_and_d": {"r²SCAN": "0.063 0.046 0.002", "LAK": "0.064 0.048 0.001", "HSE06": "0.064 0.046 0.003"}, "isotropic_coupling_MHz": {"r²SCAN": 288, "LAK": 280, "HSE06": 282}, "principal_values_MHz": {"r²SCAN": [279, 281, 304], "LAK": [271, 272, 298], "HSE06": [273, 274, 299]}}, {"nucleus": "¹⁷O of atom 131", "neighbours_(and_how_many_O_each_metal_has)": "Ga at 1.81 Å (4 O), Zn at 1.99 Å (3 O), In at 2.11 Å (5 O)", "from_the_defect_Å": 3.18, "in_the_perfect_film": "Ga at 1.81 Å (4 O), Zn at 2.02 Å (4 O), In at 2.10 Å (5 O)", "moved_from_there_Å": 0.06, "spin_in_s,_p_and_d": {"r²SCAN": "0.007 0.041 0.000", "LAK": "0.007 0.044 0.000", "HSE06": "0.007 0.039 0.000"}, "isotropic_coupling_MHz": {"r²SCAN": -62.4, "LAK": -63.2, "HSE06": -59.9}, "principal_values_MHz": {"r²SCAN": [-54.1, -54.3, -78.7], "LAK": [-54.9, -55.4, -79.4], "HSE06": [-51.7, -51.8, -76.1]}}, {"nucleus": "¹¹⁵In of atom 15", "neighbours": "O at 2.05, 2.09, 2.10 and 2.16 Å; H at 1.97 Å; nearest metal Ga at 2.94 Å", "from_the_defect_Å": 1.97, "in_the_perfect_film": "O at 2.08, 2.10, 2.11, 2.13 and 2.17 Å; nearest metal Ga at 2.95 Å", "moved_from_there_Å": 0.8, "spin_in_s,_p_and_d": {"r²SCAN": "0.015 0.018 0.006", "LAK": "0.014 0.020 0.006", "HSE06": "0.017 0.019 0.006"}, "isotropic_coupling_MHz": {"r²SCAN": 445, "LAK": 407, "HSE06": 462}, "principal_values_MHz": {"r²SCAN": [422, 425, 489], "LAK": [384, 386, 452], "HSE06": [438, 440, 507]}}, {"nucleus": "¹⁷O of atom 126", "neighbours_(and_how_many_O_each_metal_has)": "Ga at 1.82 Å (3 O), In at 2.09 Å (5 O), In at 2.14 Å (5 O)", "from_the_defect_Å": 3.21, "in_the_perfect_film": "Ga at 1.83 Å (4 O), In at 2.09 Å (5 O), In at 2.13 Å (5 O)", "moved_from_there_Å": 0.08, "spin_in_s,_p_and_d": {"r²SCAN": "0.004 0.036 0.000", "LAK": "0.004 0.038 0.000", "HSE06": "0.004 0.035 0.000"}, "isotropic_coupling_MHz": {"r²SCAN": -37.7, "LAK": -38.3, "HSE06": -37.2}, "principal_values_MHz": {"r²SCAN": [-30.2, -30.4, -52.5], "LAK": [-30.7, -31.0, -53.2], "HSE06": [-29.6, -30.1, -52.0]}}, {"nucleus": "¹¹⁵In of atom 21", "neighbours": "O at 2.05, 2.08, 2.14, 2.15 and 2.18 Å; nearest metal Zn at 3.03 Å", "from_the_defect_Å": 5.15, "in_the_perfect_film": "O at 2.05, 2.07, 2.13, 2.14 and 2.20 Å; nearest metal Zn at 3.05 Å", "moved_from_there_Å": 0.05, "spin_in_s,_p_and_d": {"r²SCAN": "0.004 0.002 0.001", "LAK": "0.003 0.002 0.001", "HSE06": "0.003 0.002 0.001"}, "isotropic_coupling_MHz": {"r²SCAN": 116, "LAK": 95, "HSE06": 92}, "principal_values_MHz": {"r²SCAN": [113, 114, 122], "LAK": [91, 92, 100], "HSE06": [88, 89, 98]}}], "ESR_pattern's_standard_deviation_mT": {"whole": {"r²SCAN": 65.7, "LAK": 62.6, "HSE06": 67.9}, "without_the_nucleus_that_adds_most": {"r²SCAN": 47.1, "LAK": 43.3, "HSE06": 48.5}}, "run_times": ["r²SCAN single point with spin, and hyperfine couplings, in VASP (168 atoms): 1,874 s on 16 vCPUs (AMD EPYC).", "LAK single point with spin, and hyperfine couplings, in VASP (168 atoms): 2,470 s on 16 vCPUs (Intel Xeon).", "HSE06 single point with spin, and hyperfine couplings, in VASP (168 atoms): 4,165 s on 32 vCPUs (AMD EPYC)."]}